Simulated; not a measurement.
{"formula": "TlCrGeS3", "space_group": "P2_1/m", "property": "Bader charges", "method": {"name": "r²SCAN, with Bader's analysis of the density", "program": "our DFT code", "known_error": "In our tests on over 100 crystals, our DFT code's and VASP's mean charges of an element differed by 0.01 e in the median, and by about 0.3 e at most, in perchlorates, where our DFT code's match a calculation with all the electrons."}, "notes": ["Sites are numbered by element in the order of the structure's list, and are given only where an element's atoms differ by 0.05 e or more.", "A Bader charge is not an oxidation state: in a salt it's usually smaller, and in an alloy it also counts how the atoms share the space.", "Our own script averages the atoms' charges, and gives any maximum of the density on a bond between two like atoms of a non-metal or metalloid to those atoms.", "The values leave out spin–orbit coupling.", "The remaining notes are on the crystal's structure and ground state.", "With spin–orbit coupling a gap in r²SCAN is usually too narrow, so it needn't be nearer the real one than the gap without.", "r²SCAN can choose the wrong magnetic order, or give one to a crystal that really has none."], "caution": "The crystal's structure or ground state is in some doubt; see the notes after the results.", "structure": {"cell": {"a": 8.031, "b": 3.601, "c": 10.035, "beta": 109.81}, "sites": [["Tl", "2e", 0.2247, 0.25, 0.2531], ["Cr", "2e", 0.627, 0.25, 0.1518], ["Ge", "2e", 0.1444, 0.25, 0.5586], ["S", "2e", 0.1523, 0.25, 0.7918], ["S", "2e", 0.5902, 0.25, 0.9059], ["S", "2e", 0.6436, 0.25, 0.4012]], "relaxed_in": "r²SCAN", "starting_structure": "a calculated one from the Open Quantum Materials Database"}, "values": {"mean_charges_e": {"Tl": 0.64, "Cr": 1.41, "Ge": 0.77, "S": -0.94}, "charges_of_unlike_sites_e": {"S1": -0.95, "S2": -0.98, "S3": -0.9}, "mean_basin_volumes_Å3": {"Tl": 30.6, "Cr": 9.8, "Ge": 16.8, "S": 25.9}}, "ground_state": {"method": "r²SCAN", "program": "our DFT code", "energy_above_hull_meV_per_atom": 29, "magnetic_order": "ferromagnetic"}, "notes_on_the_results": {"notes": ["The remaining notes are on the crystal's structure and ground state.", "Without a U, the gap in r²SCAN of a compound with moments on an open d shell can be several times too narrow."]}, "run_times": {"this_property": ["Our DFT code, r²SCAN single point with Bader charges (12 atoms, 144 k-points, spin-polarised): 27 s on 16 vCPUs (Intel Xeon)."]}}